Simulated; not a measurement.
{"formula": "Li4Sc3PuSe8", "space_group": "R-3m", "property": "magnetic ordering temperature, exchange couplings and magnons", "method": {"name": "r²SCAN fit to collinear orders' energies, with a classical Monte Carlo", "program": "The DFT code and UppASD 6.0.2", "known_error": "Our tests had too few crystals with such spins to give its error."}, "notes": ["These values belong to the calculated collinear order, which may well not be the real one, and another order would have others.", "The couplings are from the energies of collinear orders, with the relaxed crystal held. 6 runs were made, in cells of up to 32 atoms. The k-meshes have 30 to 36 points.", "The Curie–Weiss temperature is much rougher than an ordering temperature, and can have the wrong sign where couplings compete.", "With the same couplings, quantum spins S would have mean-field and Curie–Weiss temperatures (S + 1)/S times as large as these classical ones.", "The remaining notes are on the crystal's structure and ground state.", "A partly filled 5f shell has several states in r²SCAN, and a calculation can end in one that is up to 0.1 eV per atom above the lowest, with another gap and another ranking of the magnetic orders.", "r²SCAN puts the filled 5f levels of plutonium too high and the empty ones too low, so the real gap may be much wider than r²SCAN's.", "With spin–orbit coupling a gap in r²SCAN is usually too narrow, so it needn't be nearer the real one than the gap without.", "r²SCAN can choose the wrong magnetic order, or give one to a crystal that really has none."], "caution": "Some of these results are doubtful; see the notes after them.", "structure": {"cell": {"a": 7.886, "c": 19.246}, "sites": [["Li", "3a", 0, 0, 0], ["Li", "9e", 0.5, 0, 0], ["Sc", "9d", 0.5, 0, 0.5], ["Pu", "3b", 0, 0, 0.5], ["Se", "6c", 0, 0, 0.2464], ["Se", "18h", 0.1589, 0.8411, 0.0846]], "relaxed_in": "r²SCAN", "starting_structure": "a calculated one from the Alexandria database"}, "values": {"curie_temperature_K": null}, "ground_state": {"method": "r²SCAN", "program": "dft", "energy_above_hull_meV_per_atom": 15, "magnetic_order": "ferromagnetic", "kind_of_order_is_decided_in_this_method": false}, "notes_on_the_results": {"notes": ["The fit is too poor for any of the figures below to be given as a value. Such a misfit comes from couplings of more than two spins, from orbitals that are filled differently in different orders, or from longer couplings than could be fitted.", "They are fitted to E = −Σ J e·e over pairs of unit vectors, so a positive J favours parallel spins. There are 2 couplings, out to 7.9 Å, which take in those of longer bonds. Of the couplings, 1 is too small to tell from none, and taken as none. The fit misses the energies by 1.4 meV per spin, where those energies span 2.5 meV per spin. The spins are Pu 5.0 μB, by the orders' net moments. Spin–orbit coupling is left out, and the functional describes the f moments of Pu badly, so what follows may be far from the truth.", "The chief couplings in meV, each with the first atom's number of such neighbours: Pu–Pu +0.14 (6 at 7.87 Å).", "All of one atom's couplings add up to: Pu +0.82 meV.", "In the model this order is stable against every small turn, so no spiral, canting or other order lies lower.", "In a classical Monte Carlo (UppASD) it orders at 2.3 K, against 3.2 K in mean field. The Curie–Weiss temperature is +3.2 K for these classical spins.", "Magnons, by UppASD's linear spin-wave theory without anisotropy: their band is 0.65 meV wide, and the stiffness D of ħω = Dq² is 2.7 meV Å², the geometric mean of three principal values that run from 1.7 to 6.7. That is an exchange stiffness A of 0.02 pJ/m.", "The remaining notes are on the crystal's structure and ground state.", "The ground state's moments on plutonium are the spins alone, without the orbital moments that spin–orbit coupling brings. The real moments on plutonium, and their order, may be quite different, or they may vanish.", "The magnetic order is undecided, since the lowest states are too close to rank with confidence."]}, "run_times": {"this_property": ["r²SCAN single point, 6 runs (32 atoms, spin-polarised): from 55 s (32 k-points) to 3.1 min (30 k-points) on 16 vCPUs, summing to 11 min.", "UppASD, classical Heisenberg Monte Carlo temperature scan with the model's ground state and spin waves (1 spin and 3 couplings per cell, supercells of some thousands of spins): 21 s on 16 vCPUs (AMD EPYC).", "Together these used 3.1 vCPU-hours."]}}